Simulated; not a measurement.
{"what": "the Al 2p and O 1s XPS lines at a defect", "defect": "a vacancy of O", "place": "4.2 Å into the amorphous Al₂O₃ from interface 2, amorphous HfO₂ over amorphous Al₂O₃", "stack": "amorphous HfO₂ on amorphous Al₂O₃", "series": ["XPS lines: the O vacancy in a stack of amorphous HfO₂ on amorphous Al₂O₃, by its depth at interface 2, amorphous HfO₂ over amorphous Al₂O₃"], "model": "The clean cell has 250 atoms and is 11.0 × 11.0 Å in the plane. It repeats 12 Å of amorphous HfO₂ and 11 Å of amorphous Al₂O₃, with no vacuum. The periodic stack has 12 Å of amorphous HfO₂ and 11 Å of amorphous Al₂O₃, with two abrupt interfaces and no hydrogen. Both glasses were melted and quenched together, with walls to keep their cations from mixing, on the learned potential NEP89, and then annealed on the learned potential PET-MAD, while a restraint kept the layers from polarising along the normal. This one was chosen from 8 that r²SCAN relaxed, by their energies, gaps, built-in fields and odd coordinations. r²SCAN aged it by keeping whichever of 210 local disturbances lowered it, and relaxed its atoms and its period at a fixed area. It is one model of many possible local structures.", "method": "XPS binding energies by ΔSCF in VASP 6.6.1, with plane waves to 420 eV and PAW potentials, in the screened hybrid HSE06, the meta-GGA r²SCAN and the GGA PBEsol, each self-consistent. A binding energy is the total energy with one core electron taken from one atom, less the ground state's, with the atoms held. The valence electrons relax about the hole. The hole is spherical and has no spin, and the other core electrons are frozen, so there are no multiplets, spin–orbit splittings, satellites or widths. The structures were relaxed beforehand in our DFT code's HSE06. The runs have the one k-point (¼, ¼, ¼). The electron leaves the cell, and the hole's periodic images are removed by this study's own solution of Komsa and Pasquarello's model, with the layers' calculated optical permittivities. That leaves a lone hole at its nearest interface, with the thick layer on each side going on for ever, and with any layer of under 8.5 Å between them as it is. No layer has free carriers. The defect has the lowest form that a search found near its site, from starts that were built by rule or proposed by learned potentials. It's named as it was built, and its bonds show what it became. Only a few of the added and near atoms have a hole. Most near ones were picked for a bond to an added atom or for the largest change of their potential in our DFT code, so they aren't typical. Each charge has the spin that a search for lower electronic states found in our DFT code, and keeps it with the hole. Of the charges that stayed at the defect, those given are up to three that HSE06 has lowest as the Fermi level crosses the gap of amorphous HfO₂, with the one at its top, and the neutral one of a bare O vacancy. None under −4 was tried, and those over +4 only for some impurities and added protons. The defect's own images are removed by that model too, with static permittivities, and its cell is lined up with the clean stack at the far atoms. The PAW files are Al_GW, Hf_sv_GW and O. VASP's warning from BRMIX comes once, as a charged cell's run starts from neutral atoms' densities, and is harmless there. Where mixing didn't settle, a run went on by direct minimisation, and any error from FEXCP is that first try's.", "known_errors": "Against measurements, this study's HSE06 values (r²SCAN's at metals) were off on average by 0.32 eV (28.4%) in 55 shifts of atoms at interfaces or defects (with the right sign in 50 of the 51 of 0.3 eV or more), 0.33 eV (12.1%) in 16 shifts between layers (with the right sign in 16 of the 16 of 0.3 eV or more) and 0.42 eV (42% of a typical shift of 1 eV) in 38 lines counted from another element's or from a metal's Fermi level. Our marks are 25% with nine right signs in ten for each of the first two groups, and 0.5 eV for the third. By those, the first misses. Without GeO₂'s values, whose miss led us to change Ge's PAW file, the first group was 0.29 eV (26.6%) off, and the first misses. 49 more measured values have no calculated one. A measured peak's assignment to a bonding is itself often inferred, and some were measured on another shell, as Ga's and Ge's 3d. Of the shifts in the first two groups, O's 12 were 0.50 eV (32.1%) off. As a test of the frozen core, HSE06's shifts between gas molecules were set against all-electron ΔSCF in PySCF: Al 2p was, on average over 2 shifts, 0.15 eV (12%) off; O 1s was, on average over 15 shifts, 0.02 eV (1%) off. In r²SCAN, a cell of twice the area moved six shifts in three clean stacks by up to 0.04 eV (4% of a shift of 1 eV), and a 4 × 4 mesh of k-points by up to 0.01. A shift between two layers includes this model's interface dipole. Its error can only be judged from the band offsets, which have the functional's own error too. In our DFT code's HSE06 its barrier for electrons from amorphous HfO₂ into amorphous Al₂O₃, as a mean over its interfaces, is 0.35 eV (126%) under the difference of their measured barriers on Si, and has the opposite sign, so which side's band edge is the higher is probably wrong here. Over this study's defects the size checks average 0.02, 0.03 and 0.07 eV at charges 0, ±1 and ±2 (about 9, 3 and 6% of the initial-state changes), though far-reaching forms have none. At ±3 and ±4, where few have one, the correction for the defect's images averages 0.4 eV (25%). No higher charge has one, so those are the least sure. ", "notes": ["With the defect in charge +2, 9 bonds beyond the defect's own atoms have formed or broken, so the changes include a rearrangement of the stack.", "In charge 0, O115 lies between the defect and its periodic image. "], "conventions": "A shift is positive where the binding energy is higher, and counts from a layer's mean line in the clean stack: Al 2p and O 1s from that of the amorphous Al₂O₃ and O 1s from that of the amorphous HfO₂. A mean line is that of the layer's regular inner atoms, with their mean initial state and the mean screening of up to three of them. A shift's initial-state part is that of the core's Kohn–Sham level in the ground state, and its final-state part is the rest, which comes from how the hole is screened. Where both layers have an element, each atom's shift counts from the layer in which it lies. No shift between the two layers is given, since this model's interface dipole is probably far from a real stack's. Each binding energy is calculated as a difference from the same line in a gas, and put on an absolute scale by the measured Al 2p at 79.33 eV in Al(C₅H₇O₂)₃ (as given in Schaaf, Lawrence Berkeley Laboratory preprint LBL-4176, 1975, on an old scale that is probably about 0.2 eV low) and O 1s at 539.9 eV in H₂O (as given in Huang, J. Chem. Theory Comput., 20, 7990, 2024). A shift uses no measured value. The valence edge of amorphous HfO₂ is its bulk's, at the layer's middle in the clean stack, in each functional's own bands, and a crystal's includes spin–orbit coupling. Its distance from this cell's last filled level is our DFT code's, with r²SCAN's for PBEsol. A measurement from the Fermi level is higher by that level's height over the edge. An IAO charge is an atom's charge in our DFT code's intrinsic atomic orbitals, in HSE06, without the hole. Atoms keep their numbers in the clean stack. A depth counts from the plane that divides two layers, which an interface's own atoms can lie on either side of. Interface 1 is amorphous HfO₂ under amorphous Al₂O₃. Interface 2 is amorphous HfO₂ over amorphous Al₂O₃. Added atoms follow the last. A change is an atom's binding energy with the defect, less its own in the clean stack. Places in Å count from the defect's centre, with z across the layers. In the model of the images the defect is three Gaussian charges of either sign, at that centre and 4 Å above and below it, which add up to its own and are fitted to the far atoms' levels. A size check is what a cell of twice the area, relaxed again, would add to a line's initial-state part, going by the potential at that atom in our DFT code's HSE06. The values don't include it.", "mean_lines_of_the_clean_stack": [{"line": "O 1s", "layer": "amorphous HfO₂", "inner_atoms": 39, "of_which_a_hole_counts_in_the_mean": 3, "shift_eV": "the zero", "O 1s binding energy from the valence edge of amorphous HfO₂, eV": {"HSE06": 527.45, "r²SCAN": 528.19, "PBEsol": 528.61}, "standard_deviation_of_their_initial_state_shifts_in_PBEsol_eV": 0.29, "slope_of_the_layer's_initial_state_shifts_along_z_in_PBEsol_eV_per_nm": 0.04, "part of the line that is screening by the other layers, in the continuum model, eV": 0.04}, {"line": "Al 2p", "layer": "amorphous Al₂O₃", "inner_atoms": 23, "of_which_a_hole_counts_in_the_mean": 3, "shift_eV": "the zero", "Al 2p binding energy on a scale that puts the mean O 1s line of the amorphous Al₂O₃ at 531 eV, eV": {"HSE06": 74.7, "r²SCAN": 74.63, "PBEsol": 74.56}, "standard_deviation_of_their_initial_state_shifts_in_PBEsol_eV": 0.25, "slope_of_the_layer's_initial_state_shifts_along_z_in_PBEsol_eV_per_nm": -0.36, "part of the line that is screening by the other layers, in the continuum model, eV": -0.05}, {"line": "O 1s", "layer": "amorphous Al₂O₃", "inner_atoms": 39, "of_which_a_hole_counts_in_the_mean": 3, "shift_eV": "the zero", "standard_deviation_of_their_initial_state_shifts_in_PBEsol_eV": 0.45, "slope_of_the_layer's_initial_state_shifts_along_z_in_PBEsol_eV_per_nm": -0.36, "part of the line that is screening by the other layers, in the continuum model, eV": -0.07}], "the_same_atoms_in_the_clean_stack": [{"atom": "Al154", "place": "5.6 Å into the amorphous Al₂O₃ from interface 1", "bonds_angstrom": {"O98": 1.735, "O181": 1.737, "O231": 1.749, "O240": 1.752}, "iao_charge": 1.37, "Al 2p shift, eV": {"HSE06": -0.27, "r²SCAN": -0.28, "PBEsol": -0.24}, "parts_of_PBEsol's_shift_eV": {"initial_state": -0.29, "final_state": 0.05}}, {"atom": "O115", "place": "5.4 Å into the amorphous Al₂O₃ from interface 1", "bonds_angstrom": {"Al165": 1.694, "Al146": 1.744}, "bond_angles_degrees": [148], "iao_charge": -0.94, "O 1s shift, eV": {"HSE06": -0.88, "r²SCAN": -0.87, "PBEsol": -0.83}, "parts_of_PBEsol's_shift_eV": {"initial_state": -0.85, "final_state": 0.02}}, {"atom": "O65", "place": "2.5 Å into the amorphous Al₂O₃ from interface 2", "bonds_angstrom": {"Al141": 1.708, "Al171": 1.793, "Al142": 1.84}, "bond_angles_degrees": [100, 123, 132], "iao_charge": -0.91, "O 1s shift, eV": {"HSE06": 0.15, "r²SCAN": 0.14, "PBEsol": 0.14}, "parts_of_PBEsol's_shift_eV": {"initial_state": -0.12, "final_state": 0.26}}], "with_the_defect": [{"charge": "+2", "net_spin_moment_mu_B": 0, "Fermi levels at which our DFT code's HSE06 has it lowest of the charges that stayed at the defect, in eV over the valence edge of amorphous HfO₂ where that layer comes nearest, in a gap of 5.55 eV": [0.0, 3.66], "place": "4.2 Å into the amorphous Al₂O₃ from interface 2", "new_bonds_angstrom": {"Hf34–O68": 2.57, "Hf37–O219": 2.43, "O113–Al122": 1.96, "O115–Al154": 1.93, "Al130–O178": 1.95, "Al142–O231": 1.93}, "broken_bonds_angstrom": {"Hf11–O113": 3.43, "Hf17–O81": 2.89, "Hf34–O42": 2.84, "Hf39–O178": 3.04, "Al130–O231": 3.39}, "atoms_with_a_hole": [{"atom": "Al154", "which": "2.7 Å from the defect's centre", "place": "5.1 Å into the amorphous Al₂O₃ from interface 1", "bonds_angstrom": {"O231": 1.715, "O240": 1.741, "O181": 1.745, "O115": 1.928}, "iao_charge": 1.37, "Al 2p shift, eV": {"HSE06": 0.88, "r²SCAN": 0.83, "PBEsol": 0.79}, "parts_of_PBEsol's_shift_eV": {"initial_state": 0.8, "final_state": -0.01}, "change_eV": {"HSE06": 1.15, "r²SCAN": 1.11, "PBEsol": 1.03}, "parts_of_PBEsol's_change_eV": {"initial_state": 1.09, "final_state": -0.06}}, {"atom": "O115", "which": "4.3 Å from the defect's centre", "place": "5.1 Å into the amorphous Al₂O₃ from interface 1", "bonds_angstrom": {"Al165": 1.776, "Al146": 1.869, "Al154": 1.928}, "bond_angles_degrees": [89, 132, 139], "iao_charge": -0.89, "O 1s shift, eV": {"HSE06": 1.08, "r²SCAN": 1.05, "PBEsol": 1.01}, "parts_of_PBEsol's_shift_eV": {"initial_state": 1.0, "final_state": 0.01}, "change_eV": {"HSE06": 1.96, "r²SCAN": 1.92, "PBEsol": 1.84}, "parts_of_PBEsol's_change_eV": {"initial_state": 1.85, "final_state": -0.01}}, {"atom": "O65", "which": "2.0 Å from the defect's centre", "place": "3.0 Å into the amorphous Al₂O₃ from interface 2", "bonds_angstrom": {"Al171": 1.77, "Al141": 1.808, "Al142": 1.81}, "bond_angles_degrees": [114, 117, 128], "iao_charge": -0.88, "O 1s shift, eV": {"HSE06": 1.69, "r²SCAN": 1.66, "PBEsol": 1.57}, "parts_of_PBEsol's_shift_eV": {"initial_state": 1.38, "final_state": 0.19}, "change_eV": {"HSE06": 1.54, "r²SCAN": 1.51, "PBEsol": 1.43}, "parts_of_PBEsol's_change_eV": {"initial_state": 1.5, "final_state": -0.07}}], "near_atoms_angstrom": {"Al142": [-1.0, -0.95, 1.24], "O65": [-1.36, 0.82, 1.22], "O231": [-1.21, -1.58, -0.57], "Al171": [-0.39, 2.11, 0.49], "O233": [0.46, -2.06, 1.17], "O241": [0.46, 2.21, -1.07], "Al154": [-1.58, -0.84, -2.08], "O60": [1.08, 2.09, 1.45], "O240": [-2.01, 0.83, -1.83], "O181": [0.05, -0.93, -2.71], "Al166": [1.56, -2.62, -0.07], "O112": [2.78, -1.43, 0.34], "Al151": [2.96, 0.19, 1.11], "O177": [-0.54, -0.84, 3.05], "O67": [3.06, 1.44, -0.14], "O239": [-2.57, -1.79, 1.36], "Al128": [-1.59, 2.54, -1.85], "O115": [-3.47, -1.19, -2.15]}, "PBEsol's initial-state changes of the near atoms' lines, with no hole, eV": {"Al142 2p": 0.77, "O65 1s": 1.5, "O231 1s": 0.52, "Al171 2p": 0.92, "O233 1s": 0.57, "O241 1s": 0.66, "Al154 2p": 1.09, "O60 1s": 0.79, "O240 1s": 0.34, "O181 1s": 0.42, "Al166 2p": 0.65, "O112 1s": 0.58, "Al151 2p": 0.51, "O177 1s": 0.24, "O67 1s": 0.77, "O239 1s": -0.11, "Al128 2p": 0.45}}, {"charge": "0", "net_spin_moment_mu_B": 0, "Fermi levels at which our DFT code's HSE06 has it lowest of the charges that stayed at the defect, in eV over the valence edge of amorphous HfO₂ where that layer comes nearest, in a gap of 5.55 eV": [3.68, 5.55], "place": "4.2 Å into the amorphous Al₂O₃ from interface 2", "atoms_with_a_hole": [{"atom": "Al154", "which": "1.5 Å from the defect's centre", "place": "5.6 Å into the amorphous Al₂O₃ from interface 2", "bonds_angstrom": {"O181": 1.781, "O231": 1.792, "O240": 1.797, "Al142": 2.704}, "iao_charge": 0.92, "Al 2p shift, eV": {"HSE06": -1.09, "r²SCAN": -1.15, "PBEsol": -0.97}, "parts_of_PBEsol's_shift_eV": {"initial_state": -0.43, "final_state": -0.54}, "change_eV": {"HSE06": -0.82, "r²SCAN": -0.87, "PBEsol": -0.73}, "parts_of_PBEsol's_change_eV": {"initial_state": -0.14, "final_state": -0.59}, "size_check_eV": 0.02}, {"atom": "O115", "which": "4.4 Å from the defect's centre", "place": "5.5 Å into the amorphous Al₂O₃ from interface 1", "bonds_angstrom": {"Al165": 1.702, "Al146": 1.756}, "bond_angles_degrees": [145], "iao_charge": -0.92, "parts_of_PBEsol's_shift_eV": {"initial_state": -0.7, "final_state": 0.02}, "parts_of_PBEsol's_change_eV": {"final_state": 0.0}, "size_check_eV": -0.14}, {"atom": "O65", "which": "2.3 Å from the defect's centre", "place": "2.6 Å into the amorphous Al₂O₃ from interface 2", "bonds_angstrom": {"Al141": 1.723, "Al171": 1.768, "Al142": 1.83}, "bond_angles_degrees": [102, 122, 131], "iao_charge": -0.91, "O 1s shift, eV": {"HSE06": 0.17, "PBEsol": 0.17}, "parts_of_PBEsol's_shift_eV": {"initial_state": 0.17, "final_state": 0.0}, "change_eV": {"HSE06": 0.02, "r²SCAN": 0.02, "PBEsol": 0.03}, "parts_of_PBEsol's_change_eV": {"initial_state": 0.28, "final_state": -0.25}, "size_check_eV": 0.0}], "near_atoms_angstrom": {"Al154": [-0.55, -0.36, -1.35], "Al142": [-0.87, -0.75, 1.31], "Al171": [-0.33, 1.86, 0.44], "O65": [-1.29, 1.0, 1.65], "O233": [0.34, -2.21, 1.23], "O241": [0.5, 2.27, -1.16], "O240": [-1.87, 0.8, -1.74], "O231": [-1.13, -2.04, -1.52], "O60": [1.14, 2.13, 1.41], "O181": [0.54, -0.8, -2.69], "O239": [-2.45, -1.62, 0.97], "Al166": [1.58, -2.67, 0.09], "O112": [2.74, -1.4, 0.42], "Al151": [2.91, 0.25, 1.09], "O177": [-0.66, -0.98, 3.13], "O67": [3.08, 1.48, -0.17], "O55": [-1.5, 3.12, -0.1], "O115": [-3.81, -1.36, -1.71]}, "PBEsol's initial-state changes of the near atoms' lines, with no hole, eV": {"Al154 2p": -0.14, "Al142 2p": 0.04, "Al171 2p": 0.22, "O65 1s": 0.28, "O233 1s": 0.09, "O241 1s": 0.18, "O240 1s": -0.11, "O231 1s": -0.2, "O60 1s": 0.19, "O181 1s": -0.14, "O239 1s": -0.13, "Al166 2p": -0.03, "O112 1s": 0.05, "Al151 2p": 0.0, "O177 1s": -0.04, "O67 1s": 0.05, "O55 1s": 0.08}}], "agreement_of_the_functionals_on_the_changes": {"margin": 0.1, "all methods": {"on_each_atom's_sign": {"agree": 5, "disagree": 0, "too_close_to_tell": 1}, "on_each_pair's_order": {"agree": 15, "disagree": 0}}, "r²SCAN against HSE06": {"on_each_atom's_sign": {"agree": 5, "disagree": 0, "too_close_to_tell": 1}, "on_each_pair's_order": {"agree": 15, "disagree": 0}, "mean_difference": -0.0267, "mean_absolute_difference_as_percent_of_the_mean_size": 2.8, "mean_absolute_difference_in_changes_between_atoms_as_percent_of_their_mean_size": 2.0}, "PBEsol against HSE06": {"on_each_atom's_sign": {"agree": 5, "disagree": 0, "too_close_to_tell": 1}, "on_each_pair's_order": {"agree": 15, "disagree": 0}, "mean_difference": -0.0417, "mean_absolute_difference_as_percent_of_the_mean_size": 8.0, "mean_absolute_difference_in_changes_between_atoms_as_percent_of_their_mean_size": 8.0}}, "median minutes for one hole on 32 CPUs, with each functional starting from the last one's orbitals": {"PBEsol": 4.9, "r²SCAN": 4.3, "HSE06": 27.9}, "run_times": ["single points of the ground state in VASP, in PBEsol, then r²SCAN, then HSE06, 3 runs (249 to 250 atoms): 2,597 to 3,435 s each on 32 vCPUs (AMD EPYC, Intel Xeon).", "single points with a core hole in VASP, in PBEsol, then r²SCAN, then HSE06, 17 runs (249 to 250 atoms): 1,602 to 3,916 s each on 32 vCPUs (AMD EPYC, Intel Xeon)."]}